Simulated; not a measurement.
{"formula": "VRh2", "space_group": "Pnma", "property": "Bader charges", "method": {"name": "r²SCAN, with Bader's analysis of the density", "program": "our DFT code", "known_error": "In our tests on over 100 crystals, our DFT code's and VASP's mean charges of an element differed by 0.01 e in the median, and by about 0.3 e at most, in perchlorates, where our DFT code's match a calculation with all the electrons."}, "notes": ["Sites are numbered by element in the order of the structure's list, and are given only where an element's atoms differ by 0.05 e or more.", "A Bader charge is not an oxidation state: in a salt it's usually smaller, and in an alloy it also counts how the atoms share the space.", "Our own script averages the atoms' charges, and gives any maximum of the density on a bond between two like atoms of a non-metal or metalloid to those atoms.", "Electrons between the atoms, as in an electride, count as an atom's unless the density has a maximum there."], "values": {"mean_charges_e": {"V": 1.28, "Rh": -0.64}, "charges_of_unlike_sites_e": {"Rh1": -0.61, "Rh2": -0.67}, "mean_basin_volumes_Å3": {"V": 8.9, "Rh": 16.0}}, "structure": {"cell": {"a": 5.178, "b": 4.104, "c": 7.684}, "sites": [["V", "4c", 0.1856, 0.25, 0.1104], ["Rh", "4c", 0.0435, 0.25, 0.7945], ["Rh", "4c", 0.16, 0.25, 0.436]], "relaxed_in": "r²SCAN", "starting_structure": "a calculated one from the Alexandria database"}, "ground_state": {"method": "r²SCAN", "program": "our DFT code", "energy_above_hull_meV_per_atom": 8, "magnetic_order": "none"}, "run_times": {"this_property": ["Our DFT code, r²SCAN single point with Bader charges (12 atoms, 540 k-points): 36 s on 4 vCPUs (AMD EPYC)."]}}